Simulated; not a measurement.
{"material": "PtSn₂ on Si(001)", "family": "metallic compounds on silicon and germanium", "design": {"semiconductor": "Si", "face": "(001)", "contact": "PtSn2"}, "name": "PtSn₂ on Si(001)", "semiconductor": "Si", "semiconductor_face": "(001)", "contact": "PtSn2", "contact_structure": "relaxed from COD 1539835", "contact_space_group": "Fm-3m", "spin": "none, so any magnetic order is left out", "terminating_element": null, "segregated_element": null, "method": "Periodic cells of alternating semiconductor and contact, each with two interfaces and its own orientation of the contact, which takes the strain. The learned potential PET-MAD chose each cell's endings and arrangement. Our DFT code then relaxed all but the semiconductor's middle in r²SCAN (PAW, 480 eV). A barrier joins r²SCAN's Fermi level to the bulk's HSE06 band edges through the electrostatic potential in that middle, with spin–orbit coupling in the valence edge. It and the interface energy are means of the cell's two interfaces. The interface energy is against the bulk semiconductor and the strained contact, whose strain energy is the learned potential's, at the chemical potentials given, and against the pure element for any added atoms. A relaxation has settled once its forces are under 0.12 eV/Å and the next step promises under 0.03 eV, or once they are under 0.35 eV/Å and two steps have gained under 0.03 eV.", "check_against_measurements": {"summary": "This method failed its comparison with measurements on such contacts. Against published barriers of 12 compound contacts on Si and Ge, half of them sputtered nitrides and most with one reading, it was 0.30 eV off (root mean square). The difference between two contacts was 0.36 eV off, which is worse than the 0.26 eV of predicting none, and had the right sign in only 7 of 18 pairs that differ by 0.2 eV or more. Three of the nitrides, including the worst miss, had an amorphous layer at the interface, which the calculation lacks, but it fails without them too. SiGe and interface energies are unchecked. So these values are this method's, and aren't known to be a real contact's.", "properties": {}}, "notes": ["every interface is clean and at 0 K; the search lets the outer 3 to 4 Å of each crystal mix, which for a reactive metal can take up most or all of the contact, as that may be only 11 Å thick", "the search is short and can miss the lowest arrangement, and the barriers have no image lowering or band bending", "the k-mesh is shifted to leave out the zone's centre, so states at a band's very edge aren't sampled; a negative barrier means that the Fermi level lies in the band, and its size is rough", "VASP supplied the band edges' small steps from the k-mesh to the true extrema, and the spin–orbit shift"], "caution": "Some of these results are doubtful; see the notes after them.", "electron_barrier_eV": 0.64, "hole_barrier_eV": 0.47, "hse06_band_gap_eV": 1.12, "interface_energy_J_per_m2": 0.57, "values_are": "means over the cells", "cells_without_a_result": 0, "barrier_standard_error_eV": 0.1, "barrier_standard_error_is": "from the 0.14 eV by which such a contact's cells usually scatter", "chemical_potentials_against_the_elements_eV": {"Si": 0.0, "Pt": -0.78, "Sn": -0.39}, "cells": [{"contact_face": "(111)", "contact_strains_percent": [0.7, -3.1], "area_angstrom2": 88.8, "formula": "Pt20Si110Sn30", "electron_barrier_eV": 0.74, "hole_barrier_eV": 0.38, "interface_energy_J_per_m2": 0.51, "k_mesh": [4, 2, 1], "largest_force_eV_per_angstrom": 0.066, "relaxation_settled": true, "thickest_mixed_layer_angstrom": 0.1, "contact_atoms": 50, "contact_atoms_over_3.6_angstrom_from_the_semiconductors": 30, "structure_from_the_learned_potential": {"lattice_angstrom": [[-7.693, 0.0, 0.0], [-3.846, -11.539, 0.0], [2.805, 1.179, 37.374]], "species": ["Sn", "Sn", "Sn", "Sn", "Sn", "Sn", "Sn", "Sn", "Sn", "Sn", "Pt", "Pt", "Pt", "Si", "Pt", "Pt", "Si", "Si", "Si", "Si", "Si", "Si", "Si", "Si", "Si", "Si", "Si", "Si", "Si", "Si", "Si", "Si", "Si", "Si", "Si", "Si", "Si", "Si", "Si", "Si", "Si", "Si", "Si", "Si", "Si", "Si", "Si", "Si", "Si", "Si", "Si", "Si", "Si", "Si", "Si", "Si", "Si", "Si", "Si", "Si", "Si", "Si", "Si", "Si", "Si", "Si", "Si", "Si", "Si", "Si", "Si", "Si", "Si", "Si", "Si", "Si", "Si", "Si", "Si", "Si", "Si", "Si", "Si", "Si", "Si", "Si", "Si", "Si", "Si", "Si", "Si", "Si", "Si", "Si", "Si", "Si", "Si", "Si", "Si", "Si", "Si", "Si", "Si", "Si", "Si", "Si", "Si", "Si", "Si", "Si", "Si", "Si", "Si", "Si", "Si", "Si", "Si", "Si", "Si", "Si", "Si", "Si", "Si", "Si", "Si", "Pt", "Pt", "Pt", "Pt", "Pt", "Sn", "Sn", "Sn", "Sn", "Sn", "Sn", "Sn", "Sn", "Sn", "Sn", "Pt", "Pt", "Pt", "Pt", "Pt", "Sn", "Sn", "Sn", "Sn", "Sn", "Sn", "Sn", "Sn", "Sn", "Sn", "Pt", "Pt", "Pt", "Pt", "Pt"], "cartesian_positions_angstrom": [[-9.981, -10.023, -16.623], [-2.166, -5.344, -16.594], [-2.278, -0.737, -16.421], [-6.115, -3.26, -16.435], [-6.192, -7.697, -16.436], [-3.531, -7.508, -14.875], [-7.283, -1.044, -14.675], [-3.472, -3.004, -14.648], [-7.324, -10.01, -14.464], [-6.982, -5.434, -14.051], [-9.989, -9.934, -13.944], [-1.993, -5.399, -13.936], [-5.757, -7.921, -13.365], [-4.593, -10.014, -13.266], [-5.762, -3.002, -13.207], [-1.859, -0.652, -13.203], [-9.57, -7.666, -12.79], [-1.844, -3.298, -12.603], [-5.702, -0.464, -12.577], [-7.486, -7.722, -11.688], [-4.01, -3.699, -11.639], [-3.985, -7.641, -11.658], [-7.449, -3.635, -11.579], [-3.607, -0.158, -11.581], [-0.086, -0.157, -11.464], [-7.625, -5.718, -10.352], [-7.613, -9.664, -10.313], [-3.935, -5.686, -10.313], [-3.881, -9.601, -10.266], [-3.834, -1.94, -10.086], [-7.702, -1.951, -9.981], [-1.923, -5.74, -9.005], [-9.58, -9.627, -8.96], [-5.788, -5.74, -8.871], [-5.765, -9.625, -8.855], [-5.742, -1.88, -8.733], [-1.949, -1.969, -8.717], [-9.61, -7.674, -7.594], [-5.77, -7.68, -7.512], [-1.929, -3.922, -7.463], [-9.606, -11.471, -7.462], [-5.774, -3.851, -7.456], [-1.92, 0.011, -7.454], [-7.706, -7.689, -6.157], [-7.698, -3.859, -6.109], [-3.828, -7.689, -6.161], [-3.85, -3.864, -6.108], [-3.842, 0.015, -6.105], [0.008, 0.012, -6.109], [-7.693, -5.77, -4.76], [-7.693, -1.923, -4.76], [-3.846, -5.77, -4.76], [-3.846, -1.923, -4.76], [-7.693, -9.616, -4.76], [-3.846, -9.616, -4.76], [-5.77, -9.616, -3.4], [-5.77, -5.77, -3.4], [-9.616, -9.616, -3.4], [-1.923, -5.77, -3.4], [-1.923, -1.923, -3.4], [-5.77, -1.923, -3.4], [-5.77, -7.693, -2.04], [-5.77, -3.846, -2.04], [-9.616, -7.693, -2.04], [-1.923, -3.846, -2.04], [-1.923, 0.0, -2.04], [-5.77, 0.0, -2.04], [0.0, 0.0, -0.68], [-3.846, -7.693, -0.68], [-3.846, 0.0, -0.68], [-7.693, -7.693, -0.68], [-7.693, -3.846, -0.68], [-3.846, -3.846, -0.68], [-3.846, -9.616, 0.68], [-3.846, -5.77, 0.68], [-7.693, -9.616, 0.68], [-7.693, -5.77, 0.68], [-7.693, -1.923, 0.68], [-3.846, -1.923, 0.68], [-5.77, -1.923, 2.04], [-9.616, -9.616, 2.04], [-1.923, -1.923, 2.04], [-5.77, -9.616, 2.04], [-5.77, -5.77, 2.04], [-1.923, -5.77, 2.04], [-5.77, 0.0, 3.4], [-9.616, -7.693, 3.4], [-1.923, 0.0, 3.4], [-5.77, -7.693, 3.4], [-5.77, -3.846, 3.4], [-1.923, -3.846, 3.4], [-3.846, -3.846, 4.76], [-3.846, 0.0, 4.76], [-7.693, -3.846, 4.76], [0.0, 0.0, 4.76], [-3.846, -7.693, 4.76], [-7.693, -7.693, 4.76], [-3.798, -1.924, 6.073], [-7.677, -9.628, 6.169], [-7.723, -1.924, 6.037], [-3.873, -9.628, 6.155], [-3.83, -5.759, 6.168], [-7.721, -5.759, 6.154], [-5.782, -1.927, 7.271], [-1.882, -1.928, 7.458], [-9.633, -9.697, 7.503], [-5.787, -5.694, 7.501], [-9.61, -5.802, 7.612], [-5.763, -9.592, 7.613], [-5.811, -3.686, 8.755], [-5.812, -0.17, 8.756], [-9.646, -7.84, 8.904], [-5.798, -7.553, 8.903], [-1.849, -3.789, 8.942], [-1.849, -0.068, 8.941], [-3.86, -0.701, 9.999], [-3.86, -3.154, 10.003], [-7.596, -3.205, 10.23], [-7.598, -0.653, 10.23], [-7.715, -7.799, 10.276], [-3.87, -7.592, 10.28], [-8.59, -5.955, 11.445], [-4.748, -9.436, 11.445], [-8.464, -11.117, 11.924], [-4.613, -4.273, 11.934], [-7.044, -9.126, 12.213], [-3.193, -6.265, 12.214], [-10.935, -11.071, 12.324], [-7.086, -4.316, 12.326], [-3.629, -1.921, 12.329], [-9.726, -8.674, 13.136], [-5.878, -6.721, 13.128], [-1.995, -3.934, 13.236], [-5.842, -11.449, 13.247], [-6.163, -1.922, 13.267], [-3.286, -6.47, 15.054], [-7.134, -8.932, 15.059], [-10.971, -11.092, 15.159], [-7.114, -4.297, 15.15], [-3.417, -1.92, 15.176], [-9.716, -8.8, 16.046], [-5.864, -6.605, 16.027], [-2.034, -4.193, 16.047], [-5.94, -1.922, 16.112], [-5.893, -11.191, 16.083], [-4.622, -4.261, 17.037], [-0.793, -1.921, 17.058], [-8.476, -11.124, 17.079], [-4.615, -8.866, 17.043], [-8.46, -6.536, 16.985], [-9.711, -8.832, 18.898], [-5.845, -6.562, 18.863], [-1.964, -4.223, 18.877], [-5.831, -1.908, 18.905], [-5.844, -11.173, 18.936], [-8.433, -11.184, 19.906], [-4.574, -8.843, 19.895], [-8.449, -6.521, 19.768], [-4.544, -4.268, 19.806], [-0.729, -1.904, 19.885]]}, "structure_relaxed_in_r2scan": {"lattice_angstrom": [[-7.693, 0.0, 0.0], [-3.846, -11.539, 0.0], [2.772, 1.191, 37.365]], "species": ["Sn", "Sn", "Sn", "Sn", "Sn", "Sn", "Sn", "Sn", "Sn", "Sn", "Pt", "Pt", "Pt", "Si", "Pt", "Pt", "Si", "Si", "Si", "Si", "Si", "Si", "Si", "Si", "Si", "Si", "Si", "Si", "Si", "Si", "Si", "Si", "Si", "Si", "Si", "Si", "Si", "Si", "Si", "Si", "Si", "Si", "Si", "Si", "Si", "Si", "Si", "Si", "Si", "Si", "Si", "Si", "Si", "Si", "Si", "Si", "Si", "Si", "Si", "Si", "Si", "Si", "Si", "Si", "Si", "Si", "Si", "Si", "Si", "Si", "Si", "Si", "Si", "Si", "Si", "Si", "Si", "Si", "Si", "Si", "Si", "Si", "Si", "Si", "Si", "Si", "Si", "Si", "Si", "Si", "Si", "Si", "Si", "Si", "Si", "Si", "Si", "Si", "Si", "Si", "Si", "Si", "Si", "Si", "Si", "Si", "Si", "Si", "Si", "Si", "Si", "Si", "Si", "Si", "Si", "Si", "Si", "Si", "Si", "Si", "Si", "Si", "Si", "Si", "Si", "Pt", "Pt", "Pt", "Pt", "Pt", "Sn", "Sn", "Sn", "Sn", "Sn", "Sn", "Sn", "Sn", "Sn", "Sn", "Pt", "Pt", "Pt", "Pt", "Pt", "Sn", "Sn", "Sn", "Sn", "Sn", "Sn", "Sn", "Sn", "Sn", "Sn", "Pt", "Pt", "Pt", "Pt", "Pt"], "cartesian_positions_angstrom": [[-9.992, -10.004, -16.586], [-2.176, -5.338, -16.547], [-2.277, -0.708, -16.375], [-6.088, -3.256, -16.372], [-6.2, -7.706, -16.395], [-3.531, -7.49, -14.879], [-7.289, -1.084, -14.674], [-3.452, -2.941, -14.617], [-7.321, -9.978, -14.452], [-6.977, -5.448, -14.022], [-9.993, -9.919, -13.919], [-2.0, -5.422, -13.884], [-5.743, -7.906, -13.368], [-4.59, -10.002, -13.267], [-5.748, -3.04, -13.217], [-1.853, -0.624, -13.214], [-9.578, -7.691, -12.783], [-1.835, -3.329, -12.578], [-5.725, -0.461, -12.593], [-7.49, -7.722, -11.697], [-4.024, -3.72, -11.637], [-3.995, -7.652, -11.643], [-7.439, -3.637, -11.578], [-3.622, -0.16, -11.604], [-0.094, -0.167, -11.467], [-7.626, -5.722, -10.36], [-7.619, -9.675, -10.333], [-3.94, -5.697, -10.313], [-3.885, -9.616, -10.266], [-3.853, -1.946, -10.103], [-7.717, -1.953, -9.979], [-1.928, -5.744, -9.008], [-9.583, -9.633, -8.963], [-5.791, -5.743, -8.867], [-5.774, -9.631, -8.86], [-5.753, -1.88, -8.734], [-1.968, -1.976, -8.722], [-9.609, -7.679, -7.601], [-5.775, -7.686, -7.515], [-1.934, -3.927, -7.469], [-9.604, -11.472, -7.464], [-5.778, -3.854, -7.459], [-1.924, 0.009, -7.461], [-7.709, -7.689, -6.158], [-7.703, -3.858, -6.111], [-3.83, -7.691, -6.166], [-3.852, -3.865, -6.109], [-3.842, 0.014, -6.105], [0.004, 0.012, -6.113], [-7.693, -5.77, -4.76], [-7.693, -1.923, -4.76], [-3.846, -5.77, -4.76], [-3.846, -1.923, -4.76], [-7.693, -9.616, -4.76], [-3.846, -9.616, -4.76], [-5.77, -9.616, -3.4], [-5.77, -5.77, -3.4], [-9.616, -9.616, -3.4], [-1.923, -5.77, -3.4], [-1.923, -1.923, -3.4], [-5.77, -1.923, -3.4], [-5.77, -7.693, -2.04], [-5.77, -3.846, -2.04], [-9.616, -7.693, -2.04], [-1.923, -3.846, -2.04], [-1.923, 0.0, -2.04], [-5.77, 0.0, -2.04], [0.0, 0.0, -0.68], [-3.846, -7.693, -0.68], [-3.846, 0.0, -0.68], [-7.693, -7.693, -0.68], [-7.693, -3.846, -0.68], [-3.846, -3.846, -0.68], [-3.846, -9.616, 0.68], [-3.846, -5.77, 0.68], [-7.693, -9.616, 0.68], [-7.693, -5.77, 0.68], [-7.693, -1.923, 0.68], [-3.846, -1.923, 0.68], [-5.77, -1.923, 2.04], [-9.616, -9.616, 2.04], [-1.923, -1.923, 2.04], [-5.77, -9.616, 2.04], [-5.77, -5.77, 2.04], [-1.923, -5.77, 2.04], [-5.77, 0.0, 3.4], [-9.616, -7.693, 3.4], [-1.923, 0.0, 3.4], [-5.77, -7.693, 3.4], [-5.77, -3.846, 3.4], [-1.923, -3.846, 3.4], [-3.846, -3.846, 4.76], [-3.846, 0.0, 4.76], [-7.693, -3.846, 4.76], [0.0, 0.0, 4.76], [-3.846, -7.693, 4.76], [-7.693, -7.693, 4.76], [-3.8, -1.924, 6.072], [-7.674, -9.628, 6.17], [-7.732, -1.924, 6.032], [-3.87, -9.629, 6.15], [-3.83, -5.758, 6.17], [-7.718, -5.758, 6.151], [-5.792, -1.926, 7.258], [-1.888, -1.928, 7.448], [-9.633, -9.687, 7.501], [-5.789, -5.706, 7.502], [-9.605, -5.804, 7.606], [-5.756, -9.587, 7.605], [-5.822, -3.692, 8.735], [-5.82, -0.161, 8.736], [-9.628, -7.832, 8.916], [-5.783, -7.562, 8.919], [-1.834, -3.788, 8.93], [-1.832, -0.07, 8.922], [-3.859, -0.7, 9.96], [-3.862, -3.146, 9.956], [-7.595, -3.192, 10.236], [-7.598, -0.657, 10.233], [-7.7, -7.818, 10.302], [-3.852, -7.574, 10.296], [-8.572, -5.947, 11.45], [-4.72, -9.424, 11.476], [-8.443, -11.107, 11.858], [-4.583, -4.289, 11.854], [-7.027, -9.15, 12.251], [-3.177, -6.244, 12.242], [-10.894, -11.057, 12.33], [-7.034, -4.338, 12.333], [-3.589, -1.92, 12.334], [-9.706, -8.656, 13.146], [-5.86, -6.738, 13.153], [-1.966, -3.937, 13.248], [-5.818, -11.439, 13.27], [-6.131, -1.922, 13.259], [-3.284, -6.472, 15.038], [-7.139, -8.931, 15.042], [-10.968, -11.096, 15.131], [-7.099, -4.298, 15.125], [-3.425, -1.925, 15.14], [-9.727, -8.824, 16.062], [-5.857, -6.598, 16.072], [-2.038, -4.182, 16.059], [-5.943, -1.915, 16.135], [-5.904, -11.196, 16.103], [-4.628, -4.244, 17.087], [-0.796, -1.914, 17.095], [-8.482, -11.131, 17.104], [-4.637, -8.87, 17.074], [-8.474, -6.536, 16.992], [-9.737, -8.82, 18.882], [-5.866, -6.548, 18.894], [-1.985, -4.223, 18.892], [-5.836, -1.879, 18.938], [-5.872, -11.177, 18.949], [-8.482, -11.112, 19.9], [-4.612, -8.84, 19.911], [-8.486, -6.526, 19.76], [-4.568, -4.247, 19.871], [-0.744, -1.893, 19.904]]}}, {"contact_face": "(110)", "contact_strains_percent": [2.8, -3.1], "area_angstrom2": 88.8, "formula": "Pt19Si109Sn35", "electron_barrier_eV": 0.55, "hole_barrier_eV": 0.57, "interface_energy_J_per_m2": 0.63, "k_mesh": [4, 2, 1], "largest_force_eV_per_angstrom": 0.061, "relaxation_settled": true, "thickest_mixed_layer_angstrom": 1.9, "contact_atoms": 54, "contact_atoms_over_3.6_angstrom_from_the_semiconductors": 33, "structure_from_the_learned_potential": {"lattice_angstrom": [[7.693, 0.0, 0.0], [0.0, 11.539, 0.0], [-1.259, 1.924, 38.806]], "species": ["Sn", "Sn", "Sn", "Sn", "Sn", "Sn", "Pt", "Pt", "Pt", "Sn", "Si", "Sn", "Pt", "Pt", "Sn", "Sn", "Sn", "Pt", "Pt", "Si", "Si", "Si", "Si", "Si", "Si", "Si", "Si", "Si", "Si", "Si", "Si", "Si", "Si", "Si", "Si", "Si", "Si", "Si", "Si", "Si", "Si", "Si", "Si", "Si", "Si", "Si", "Si", "Si", "Si", "Si", "Si", "Si", "Si", "Si", "Si", "Si", "Si", "Si", "Si", "Si", "Si", "Si", "Si", "Si", "Si", "Si", "Si", "Si", "Si", "Si", "Si", "Si", "Si", "Si", "Si", "Si", "Si", "Si", "Si", "Si", "Si", "Si", "Si", "Si", "Si", "Si", "Si", "Si", "Si", "Si", "Si", "Si", "Si", "Si", "Si", "Si", "Si", "Si", "Si", "Si", "Si", "Si", "Si", "Si", "Si", "Si", "Si", "Si", "Si", "Si", "Si", "Si", "Si", "Si", "Si", "Si", "Si", "Si", "Si", "Si", "Si", "Si", "Si", "Si", "Si", "Si", "Si", "Sn", "Sn", "Sn", "Sn", "Pt", "Pt", "Pt", "Sn", "Sn", "Pt", "Pt", "Pt", "Sn", "Sn", "Sn", "Sn", "Sn", "Sn", "Pt", "Pt", "Pt", "Sn", "Sn", "Sn", "Sn", "Sn", "Sn", "Pt", "Pt", "Pt", "Sn", "Sn", "Sn", "Sn", "Sn", "Sn"], "cartesian_positions_angstrom": [[5.751, 6.768, -15.96], [5.743, 0.932, -15.948], [3.189, 4.775, -15.933], [3.213, 10.528, -15.936], [0.593, 8.714, -15.95], [0.615, 2.934, -15.893], [3.18, 7.715, -15.958], [0.629, 11.537, -15.939], [5.675, 3.725, -15.809], [1.883, 1.11, -13.769], [4.524, 2.674, -13.817], [1.958, 6.581, -13.777], [4.408, 0.129, -13.679], [7.13, 7.672, -13.656], [4.496, 8.701, -13.588], [7.027, 10.565, -13.574], [6.767, 4.908, -13.62], [2.116, 3.813, -13.463], [5.864, 3.065, -11.852], [0.539, 3.856, -11.599], [3.596, 3.837, -11.596], [3.342, 11.473, -11.504], [0.516, 7.748, -11.497], [3.057, 7.734, -11.451], [0.825, 11.462, -11.455], [-0.005, 1.87, -10.376], [3.798, 5.799, -10.28], [3.717, 1.9, -10.243], [0.18, 5.773, -10.231], [3.731, 9.604, -10.145], [0.13, 9.617, -10.136], [5.816, 5.783, -8.997], [5.736, 1.917, -8.968], [5.776, 9.612, -8.936], [1.843, 1.965, -8.811], [1.987, 5.773, -8.762], [1.932, 9.625, -8.665], [5.771, 3.859, -7.58], [5.8, 7.68, -7.553], [5.753, 11.54, -7.544], [1.918, 3.853, -7.436], [1.894, 0.057, -7.425], [1.955, 7.675, -7.394], [3.852, 0.012, -6.127], [3.873, 3.84, -6.138], [3.903, 7.689, -6.115], [-0.042, 0.004, -6.118], [-0.03, 3.85, -6.134], [-0.006, 7.687, -6.117], [3.846, 1.923, -4.76], [3.846, 5.77, -4.76], [3.846, 9.616, -4.76], [0.0, 1.923, -4.76], [0.0, 5.77, -4.76], [0.0, 9.616, -4.76], [5.77, 9.616, -3.4], [5.77, 1.923, -3.4], [5.77, 5.77, -3.4], [1.923, 9.616, -3.4], [1.923, 1.923, -3.4], [1.923, 5.77, -3.4], [5.77, 11.539, -2.04], [5.77, 3.846, -2.04], [5.77, 7.693, -2.04], [1.923, 11.539, -2.04], [1.923, 3.846, -2.04], [1.923, 7.693, -2.04], [0.0, 7.693, -0.68], [0.0, 0.0, -0.68], [0.0, 3.846, -0.68], [3.846, 7.693, -0.68], [3.846, 0.0, -0.68], [3.846, 3.846, -0.68], [0.0, 9.616, 0.68], [0.0, 1.923, 0.68], [0.0, 5.77, 0.68], [3.846, 9.616, 0.68], [3.846, 1.923, 0.68], [3.846, 5.77, 0.68], [1.923, 5.77, 2.04], [1.923, 9.616, 2.04], [1.923, 1.923, 2.04], [5.77, 5.77, 2.04], [5.77, 9.616, 2.04], [5.77, 1.923, 2.04], [1.923, 7.693, 3.4], [1.923, 11.539, 3.4], [1.923, 3.846, 3.4], [5.77, 7.693, 3.4], [5.77, 11.539, 3.4], [5.77, 3.846, 3.4], [3.846, 3.846, 4.76], [3.846, 7.693, 4.76], [3.846, 0.0, 4.76], [0.0, 3.846, 4.76], [0.0, 7.693, 4.76], [0.0, 0.0, 4.76], [3.865, 5.776, 6.12], [3.876, 9.612, 6.135], [3.894, 1.92, 6.116], [7.64, 5.771, 6.116], [7.66, 9.619, 6.135], [7.67, 1.915, 6.12], [1.9, 5.783, 7.385], [1.941, 1.905, 7.386], [1.921, 9.612, 7.423], [5.783, 1.907, 7.568], [5.751, 5.776, 7.569], [5.768, 9.61, 7.589], [1.92, 3.844, 8.673], [1.963, 11.541, 8.744], [1.877, 7.682, 8.747], [5.766, 3.84, 8.954], [5.748, 7.683, 9.008], [5.783, 11.536, 9.008], [0.122, 3.859, 10.156], [3.716, 3.818, 10.157], [0.151, 0.029, 10.219], [3.687, 7.649, 10.222], [0.077, 7.662, 10.287], [3.76, 0.014, 10.286], [0.788, 5.73, 11.469], [3.047, 1.944, 11.469], [0.67, 9.619, 11.473], [3.161, 9.596, 11.476], [0.516, 1.983, 11.515], [3.319, 5.69, 11.517], [4.656, 8.547, 13.557], [6.876, 10.654, 13.559], [7.021, 4.79, 13.612], [4.505, 2.884, 13.61], [1.919, 9.604, 13.612], [7.151, 1.91, 13.676], [4.371, 5.755, 13.683], [1.958, 0.825, 13.829], [1.872, 6.842, 13.834], [5.764, 9.604, 15.989], [3.218, 1.92, 15.983], [0.608, 5.76, 15.997], [5.804, 0.954, 15.966], [5.713, 6.717, 15.978], [0.609, 2.939, 15.988], [3.218, 10.517, 15.975], [0.614, 8.687, 15.976], [3.214, 4.746, 15.999], [7.059, 1.934, 18.29], [1.918, 9.606, 18.262], [4.46, 5.754, 18.316], [7.044, 4.788, 18.305], [1.94, 0.926, 18.254], [4.505, 8.593, 18.281], [4.47, 2.899, 18.28], [7.028, 10.618, 18.268], [1.878, 6.755, 18.281], [3.199, 1.904, 20.56], [5.766, 9.627, 20.541], [0.617, 5.771, 20.597], [3.202, 4.748, 20.591], [5.787, 0.926, 20.56], [0.645, 8.622, 20.569], [0.615, 2.915, 20.586], [3.176, 10.605, 20.539], [5.703, 6.75, 20.633]]}, "structure_relaxed_in_r2scan": {"lattice_angstrom": [[7.693, 0.0, 0.0], [0.0, 11.539, 0.0], [-1.261, 1.93, 38.819]], "species": ["Sn", "Sn", "Sn", "Sn", "Sn", "Sn", "Pt", "Pt", "Pt", "Sn", "Si", "Sn", "Pt", "Pt", "Sn", "Sn", "Sn", "Pt", "Pt", "Si", "Si", "Si", "Si", "Si", "Si", "Si", "Si", "Si", "Si", "Si", "Si", "Si", "Si", "Si", "Si", "Si", "Si", "Si", "Si", "Si", "Si", "Si", "Si", "Si", "Si", "Si", "Si", "Si", "Si", "Si", "Si", "Si", "Si", "Si", "Si", "Si", "Si", "Si", "Si", "Si", "Si", "Si", "Si", "Si", "Si", "Si", "Si", "Si", "Si", "Si", "Si", "Si", "Si", "Si", "Si", "Si", "Si", "Si", "Si", "Si", "Si", "Si", "Si", "Si", "Si", "Si", "Si", "Si", "Si", "Si", "Si", "Si", "Si", "Si", "Si", "Si", "Si", "Si", "Si", "Si", "Si", "Si", "Si", "Si", "Si", "Si", "Si", "Si", "Si", "Si", "Si", "Si", "Si", "Si", "Si", "Si", "Si", "Si", "Si", "Si", "Si", "Si", "Si", "Si", "Si", "Si", "Si", "Sn", "Sn", "Sn", "Sn", "Pt", "Pt", "Pt", "Sn", "Sn", "Pt", "Pt", "Pt", "Sn", "Sn", "Sn", "Sn", "Sn", "Sn", "Pt", "Pt", "Pt", "Sn", "Sn", "Sn", "Sn", "Sn", "Sn", "Pt", "Pt", "Pt", "Sn", "Sn", "Sn", "Sn", "Sn", "Sn"], "cartesian_positions_angstrom": [[5.744, 6.776, -15.976], [5.764, 0.93, -15.966], [3.183, 4.776, -15.916], [3.235, 10.515, -15.927], [0.601, 8.732, -15.949], [0.605, 2.934, -15.894], [3.184, 7.733, -15.999], [0.649, 11.522, -15.962], [5.658, 3.724, -15.824], [1.872, 1.127, -13.78], [4.495, 2.645, -13.872], [1.974, 6.581, -13.796], [4.4, 0.14, -13.696], [7.137, 7.691, -13.7], [4.515, 8.708, -13.576], [7.023, 10.573, -13.575], [6.783, 4.947, -13.651], [2.144, 3.81, -13.397], [5.916, 2.978, -11.978], [0.499, 3.904, -11.602], [3.689, 3.8, -11.584], [3.341, 11.493, -11.496], [0.506, 7.755, -11.517], [3.048, 7.729, -11.456], [0.822, 11.489, -11.446], [-0.01, 1.888, -10.35], [3.814, 5.791, -10.289], [3.712, 1.895, -10.202], [0.161, 5.793, -10.223], [3.729, 9.607, -10.148], [0.126, 9.62, -10.138], [5.81, 5.782, -8.982], [5.734, 1.887, -8.944], [5.772, 9.608, -8.927], [1.833, 1.967, -8.801], [1.99, 5.765, -8.775], [1.928, 9.623, -8.667], [5.77, 3.847, -7.587], [5.798, 7.678, -7.55], [5.749, 11.526, -7.529], [1.914, 3.856, -7.431], [1.881, 0.051, -7.422], [1.958, 7.669, -7.403], [3.842, 0.012, -6.124], [3.874, 3.84, -6.139], [3.901, 7.689, -6.114], [-0.047, 0.0, -6.109], [-0.035, 3.853, -6.132], [-0.005, 7.685, -6.12], [3.846, 1.923, -4.76], [3.846, 5.77, -4.76], [3.846, 9.616, -4.76], [0.0, 1.923, -4.76], [0.0, 5.77, -4.76], [0.0, 9.616, -4.76], [5.77, 9.616, -3.4], [5.77, 1.923, -3.4], [5.77, 5.77, -3.4], [1.923, 9.616, -3.4], [1.923, 1.923, -3.4], [1.923, 5.77, -3.4], [5.77, 11.539, -2.04], [5.77, 3.846, -2.04], [5.77, 7.693, -2.04], [1.923, 11.539, -2.04], [1.923, 3.846, -2.04], [1.923, 7.693, -2.04], [0.0, 7.693, -0.68], [0.0, 0.0, -0.68], [0.0, 3.846, -0.68], [3.846, 7.693, -0.68], [3.846, 0.0, -0.68], [3.846, 3.846, -0.68], [0.0, 9.616, 0.68], [0.0, 1.923, 0.68], [0.0, 5.77, 0.68], [3.846, 9.616, 0.68], [3.846, 1.923, 0.68], [3.846, 5.77, 0.68], [1.923, 5.77, 2.04], [1.923, 9.616, 2.04], [1.923, 1.923, 2.04], [5.77, 5.77, 2.04], [5.77, 9.616, 2.04], [5.77, 1.923, 2.04], [1.923, 7.693, 3.4], [1.923, 11.539, 3.4], [1.923, 3.846, 3.4], [5.77, 7.693, 3.4], [5.77, 11.539, 3.4], [5.77, 3.846, 3.4], [3.846, 3.846, 4.76], [3.846, 7.693, 4.76], [3.846, 0.0, 4.76], [0.0, 3.846, 4.76], [0.0, 7.693, 4.76], [0.0, 0.0, 4.76], [3.869, 5.776, 6.119], [3.878, 9.612, 6.138], [3.899, 1.921, 6.114], [7.641, 5.77, 6.115], [7.66, 9.619, 6.138], [7.672, 1.916, 6.12], [1.903, 5.783, 7.386], [1.945, 1.905, 7.387], [1.923, 9.614, 7.432], [5.786, 1.911, 7.567], [5.754, 5.778, 7.567], [5.769, 9.614, 7.596], [1.924, 3.844, 8.674], [1.97, 11.546, 8.749], [1.877, 7.68, 8.749], [5.77, 3.844, 8.948], [5.751, 7.684, 9.002], [5.788, 11.543, 9.001], [0.126, 3.856, 10.159], [3.721, 3.83, 10.162], [0.151, 0.038, 10.218], [3.696, 7.647, 10.218], [0.08, 7.666, 10.287], [3.767, 0.019, 10.287], [0.803, 5.736, 11.472], [3.039, 1.947, 11.468], [0.696, 9.63, 11.456], [3.152, 9.594, 11.458], [0.52, 1.984, 11.529], [3.327, 5.701, 11.533], [4.678, 8.534, 13.536], [6.845, 10.684, 13.514], [7.006, 4.784, 13.603], [4.502, 2.899, 13.611], [1.924, 9.612, 13.611], [7.15, 1.914, 13.716], [4.364, 5.77, 13.73], [1.963, 0.819, 13.857], [1.854, 6.863, 13.858], [5.768, 9.619, 15.989], [3.205, 1.941, 16.016], [0.609, 5.76, 16.041], [5.797, 0.958, 15.97], [5.713, 6.73, 15.985], [0.599, 2.969, 15.984], [3.228, 10.522, 15.981], [0.608, 8.694, 15.98], [3.219, 4.735, 15.996], [7.06, 1.936, 18.296], [1.919, 9.606, 18.27], [4.468, 5.75, 18.324], [7.05, 4.771, 18.318], [1.939, 0.927, 18.262], [4.497, 8.571, 18.277], [4.479, 2.938, 18.277], [7.048, 10.641, 18.258], [1.89, 6.77, 18.291], [3.213, 1.919, 20.554], [5.764, 9.633, 20.519], [0.614, 5.782, 20.6], [3.194, 4.753, 20.6], [5.797, 0.9, 20.576], [0.641, 8.621, 20.58], [0.627, 2.935, 20.601], [3.178, 10.644, 20.539], [5.712, 6.769, 20.644]]}}], "notes_on_the_results": {"notes": ["the chemical potentials given are in the middle of the range that the two crystals allow; the search could add or remove atoms at those, as if from a reservoir, and the interface energy includes what that gained; had the two crystals been their only source, with pure elements left over, the same cells would give about 0.8 J/m², or less if those elements reacted in turn", "in 1 of its 2 cells the two crystals have mixed, so the interface isn't abrupt: the barrier there is that of the mixed layer found, and not of the contact's own crystal and face, and the interface energy includes the heat of that reaction, as far as this thin cell and short search let it go"]}, "run_times": ["structure search with the learned potential PET-MAD, 3 runs (144 to 163 atoms): 508 to 687 s each on 16 vCPUs (AMD EPYC).", "r²SCAN relaxation in our DFT code, 2 runs (160 to 163 atoms): 112 to 705 s each on 16 vCPUs (AMD EPYC, Intel Xeon).", "r²SCAN single point in our DFT code (160 atoms): 242 s on 16 vCPUs (AMD EPYC).", "r²SCAN single point in our DFT code (163 atoms): 111 s on 16 vCPUs (AMD EPYC)."]}